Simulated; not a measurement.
{"formula": "C12H11Cl2N3Zn", "space_group": "P-1", "property": "effective masses", "method": {"name": "r²SCAN+rVV10 without spin–orbit coupling or phonons, as the bare bands' conductivity masses, averaged over each edge's carriers at 300 K", "program": "The DFT code and BoltzTraP2 26.3.1"}, "notes": ["A carrier's mass is the harmonic mean over directions.", "The distance to the next band is the least at one k-point, among the states within 0.1 eV of the edge.", "A density-of-states mass gives the effective density of states at 300 K, and can lie under the conductivity mass where a band isn't parabolic.", "Values are capped at 50 mₑ. A heavier mass is only rough, and the interpolation's noise can make it far too light.", "Coordinates of k are in the reciprocal axes of the conventional cell."], "caution": "The crystal's structure or ground state is in some doubt; see the notes after the results.", "values": {"electron_mass_mₑ": 5.2, "electron_masses_by_direction_mₑ": {"at 3° from [110]": 3.2, "at 15° from [1−10]": 4.1, "normal to the ab plane": 46}, "electron_density_of_states_mass_mₑ": 4.6, "effective_density_of_conduction_states_at_300_K_per_cm3": 2.5e+20, "conduction_bottom_at": "zone-boundary point k = (0, 0.5, 0)", "distance_to_the_next_conduction_band_eV": 0.11, "hole_mass_mₑ": 4.9, "hole_masses_by_direction_mₑ": {"at 2° from [01−1]": 2.0, "at 6° from a": 10, "at 16° from [1−1−1]": "over 50"}, "hole_density_of_states_mass_mₑ": 6.8, "effective_density_of_valence_states_at_300_K_per_cm3": 4.4e+20, "valence_top_at": "zone-boundary point k = (0.5, 0.5, 0.5)", "distance_to_the_next_valence_band_eV": 0.12}, "structure": {"cell": {"a": 7.183, "b": 8.918, "c": 10.09, "alpha": 85.18, "beta": 83.15, "gamma": 75.79}, "sites": [["Zn", "2i", 0.2231, 0.1121, 0.257], ["C", "2i", 0.0157, 0.6873, 0.2485], ["C", "2i", 0.0328, 0.2676, 0.986], ["C", "2i", 0.0481, 0.6367, 0.1171], ["C", "2i", 0.0937, 0.16, 0.7303], ["C", "2i", 0.1488, 0.1188, 0.9636], ["C", "2i", 0.1743, 0.0658, 0.8334], ["C", "2i", 0.3362, 0.8918, 0.066], ["C", "2i", 0.4031, 0.4099, 0.6981], ["C", "2i", 0.415, 0.8127, 0.1853], ["C", "2i", 0.4395, 0.8227, 0.4112], ["C", "2i", 0.4485, 0.3281, 0.5826], ["C", "2i", 0.4728, 0.3388, 0.8156], ["N", "2i", 0.0858, 0.593, 0.3519], ["N", "2i", 0.2304, 0.0321, 0.0718], ["N", "2i", 0.3732, 0.8919, 0.2982], ["H", "2i", 0.0056, 0.307, 0.087], ["H", "2i", 0.0739, 0.6352, 0.4434], ["H", "2i", 0.1382, 0.5221, 0.0986], ["H", "2i", 0.1122, 0.1177, 0.6307], ["H", "2i", 0.1735, 0.4877, 0.3339], ["H", "2i", 0.2578, 0.95, 0.812], ["H", "2i", 0.3147, 0.5275, 0.6961], ["H", "2i", 0.3705, 0.8297, 0.9747], ["H", "2i", 0.3993, 0.3781, 0.4878], ["H", "2i", 0.4008, 0.8892, 0.4997], ["H", "2i", 0.4422, 0.3979, 0.9082], ["Cl", "2i", 0.0543, 0.793, 0.6262], ["Cl", "2i", 0.4152, 0.279, 0.2375]], "relaxed_in": "r²SCAN+rVV10", "starting_structure": "a measured one from the Crystallography Open Database"}, "ground_state": {"method": "r²SCAN+rVV10", "program": "dft", "energy_above_hull_meV_per_atom": 186, "magnetic_order": "none"}, "notes_on_the_results": {"notes": ["Holes, whose edge lies at the zone-boundary point k = (0.5, 0.5, 0.5): 1.97 mₑ at 2° from [01−1], 10.4 at 6° from a and 130 at 16° from [1−1−1], with a harmonic mean of 4.90. Their density-of-states mass, with all bands and valleys, is 6.77 mₑ. At the edge's own wavevector, the next band lies 0.25 eV lower. Among the states within 0.1 eV of the edge, that vertical distance falls to about 0.12 eV.", "The remaining notes are on the crystal's structure and ground state.", "Its volume ends 6% smaller than in the measured structure from which it began. The calculation leaves out thermal and zero-point expansion.", "In our tests on crystals of molecules, so narrow a gap in r²SCAN+rVV10 was typically 25 to 40% narrower than HSE06's, which may itself be too narrow."], "on_the_method": {"known_error": "We have no test on crystals of molecules or on bands as narrow as its electrons' and holes', whose masses depend strongly on the functional, and whose real carriers often hop as small polarons."}}, "run_times": {"this_property": ["r²SCAN+rVV10 single point with band energies, 5 runs (58 atoms, 18 k-points): from 24 s (bands at 46 k-points) to 78 s (bands at 320 k-points) on 16 vCPUs (Intel Xeon), summing to 4.5 min.", "BoltzTraP2, band interpolation and Boltzmann transport (58 atoms, 4 bands, 515 irreducible k-points): 5 s on 4 vCPUs (AMD EPYC).", "Together these used 72 vCPU-minutes."]}}